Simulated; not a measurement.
{"formula": "SrCa3Ti4O12", "space_group": "Pm", "property": "Seebeck coefficient against doping and temperature", "of": {"carriers": "holes"}, "method": {"name": "Boltzmann equation at a constant relaxation time, on r²SCAN's bands with spin–orbit coupling", "program": "The DFT code and BoltzTraP2 26.3.1", "known_error": "In our only tests with gaps over 1 eV in r²SCAN, on three oxides and TiCoSb, whose gaps reach 2.2 eV, it fell short of all 14 measured coefficients, typically by a third."}, "notes": ["BoltzTraP2 interpolated the bands from 303 k-points that symmetry leaves distinct, and misses further points near the edges by about 2 meV.", "Each mass is that of one parabolic band with as many holes and the same conductivity or Seebeck coefficient.", "The values without an axis are for grains of all orientations side by side. In so low a symmetry the axes are the conductivity's principal ones, which are found anew at each doping and temperature.", "While one sign of carrier conducts, the coefficient depends on how the relaxation time changes with energy, and not on its length. The second set of values has scattering in proportion to the density of states, which in doped crystals missed measurements by more, nearly always falling short, and sometimes had the wrong sign.", "Doping only moves the Fermi level in the static crystal's bands, which is crude at 10²¹ per cm³. Phonon drag and polarons are left out, and whether the crystal can be so doped or so heated isn't calculated.", "The remaining notes are on the crystal's structure and ground state.", "The gap in r²SCAN is typically 20 to 30% too narrow, by our tests."], "caution": "Some of these results are doubtful; see the notes after them.", "values": {"net_doping_per_cm3": [1e+18, 1e+19, 1e+20, 1e+21], "seebeck_coefficient_microvolt_per_K": {"300 K": [736, 538, 342, 164], "600 K": [834, 636, 438, 246], "900 K": [880, 682, 483, 287]}, "seebeck_coefficient_with_scattering_by_density_of_states_microvolt_per_K": {"300 K": [668, 470, 275, 102], "600 K": [769, 570, 373, 186], "900 K": [829, 630, 433, 240]}, "seebeck_coefficient_by_axis_microvolt_per_K": {"best conducting": {"300 K": [722, 524, 327, 146], "600 K": [812, 614, 416, 224], "900 K": [861, 662, 464, 269]}, "second": {"300 K": [736, 538, 341, 158], "600 K": [823, 624, 426, 233], "900 K": [865, 666, 468, 272]}, "third": {"300 K": [862, 664, 470, 287], "600 K": [928, 730, 531, 328], "900 K": [940, 742, 543, 341]}}, "conductivity_over_relaxation_time_1e18_per_ohm_m_s": {"300 K": [0.0086, 0.086, 0.85, 8.1], "600 K": [0.0073, 0.073, 0.73, 7.1], "900 K": [0.0063, 0.063, 0.63, 6.2]}, "conductivity_over_relaxation_time_by_axis_1e18_per_ohm_m_s": {"best conducting": {"300 K": [0.014, 0.14, 1.4, 12], "600 K": [0.01, 0.1, 0.99, 9.3], "900 K": [0.0078, 0.078, 0.78, 7.4]}, "second": {"300 K": [0.011, 0.11, 1.1, 10], "600 K": [0.0086, 0.085, 0.85, 8.1], "900 K": [0.0069, 0.069, 0.69, 6.7]}, "third": {"300 K": [0.0015, 0.015, 0.16, 2.2], "600 K": [0.0034, 0.034, 0.35, 3.8], "900 K": [0.0042, 0.042, 0.43, 4.4]}}, "fermi_level_below_the_valence_band_top_eV": {"300 K": [-0.15, -0.1, -0.03, 0.04], "600 K": [-0.37, -0.25, -0.13, -0.01], "900 K": [-0.61, -0.44, -0.26, -0.07]}, "conductivity_mass_in_electron_masses": {"300 K": [3.3, 3.3, 3.3, 3.5], "600 K": [3.8, 3.8, 3.9, 4.0], "900 K": [4.4, 4.4, 4.5, 4.6]}, "seebeck_mass_in_electron_masses": {"300 K": [6.5, 6.6, 6.6, 6.9], "600 K": [7.0, 7.0, 7.0, 7.1], "900 K": [6.6, 6.6, 6.6, 6.6]}, "highest_power_factor_over_relaxation_time_1e10_W_per_m_K2_s": {"300 K": 22, "600 K": 43, "900 K": 51}, "doping_at_that_power_factor_per_cm3": {"300 K": 1e+21, "600 K": 1e+21, "900 K": 1e+21}, "seebeck_coefficient_at_that_power_factor_microvolt_per_K": {"300 K": 164, "600 K": 246, "900 K": 287}, "gap_of_these_bands_eV": 2.73}, "structure": {"cell": {"a": 5.421, "b": 7.679, "c": 5.462, "beta": 89.87}, "sites": [["Sr", "1a", -0.0031, 0, -0.0026], ["Ca", "1a", 0.4854, 0, 0.5129], ["Ca", "1b", 0.497, 0.5, 0.4457], ["Ca", "1b", 0.9851, 0.5, 0.9358], ["Ti", "2c", 0.4865, 0.252, 0.9775], ["Ti", "2c", 0.9892, 0.2535, 0.4719], ["O", "1a", 0.5466, 0, 0.9554], ["O", "1a", 0.926, 0, 0.4778], ["O", "1b", 0.0665, 0.5, 0.4864], ["O", "1b", 0.4225, 0.5, 0.0045], ["O", "2c", 0.2179, 0.2267, 0.7586], ["O", "2c", 0.2865, 0.2126, 0.267], ["O", "2c", 0.7154, 0.291, 0.6954], ["O", "2c", 0.7848, 0.2871, 0.1919]], "relaxed_in": "r²SCAN", "starting_structure": "a calculated one from the Materials Project"}, "ground_state": {"method": "r²SCAN", "program": "dft", "energy_above_hull_meV_per_atom": 11, "magnetic_order": "none"}, "notes_on_the_results": {"notes": ["The bands have a gap of 2.73 eV, against a gap of 2.73 eV without spin–orbit coupling.", "Within 0.3 eV of their top, the valence bands have maxima at the zone-boundary point k = (0.5, 0, 0.5) (one valley), at the zone-boundary point k = (0.5, 0, 0.5) (one valley, 0.07 eV lower), at Γ (one valley, 0.08 eV lower), at Γ (one valley, 0.11 eV lower) and further off at other points. Here k is in the reciprocal axes of the conventional cell. Valleys with a barrier of under 15 meV between them count as one.", "The highest power factor is sought among the dopings of 10¹⁷ to 10²¹ per cm³ that give the coefficient the carriers' own sign, and leave the Fermi level within 0.5 eV of the gap. At 300, 600 and 900 K it is still rising at one of those limits."]}, "run_times": {"this_property": ["r²SCAN+SOC single point with band energies, 3 runs (20 atoms, 36 k-points): from 40 s (bands at 64 k-points) to 3.9 min (bands at 209 k-points) on 16 vCPUs, summing to 5.7 min.", "BoltzTraP2, band interpolation and Boltzmann transport (20 atoms, 38 bands, 303 irreducible k-points): 11 s on 4 vCPUs (AMD EPYC).", "BoltzTraP2, band interpolation and search for valleys (20 atoms, 38 bands, 303 irreducible k-points): 4 s on 4 vCPUs (AMD EPYC).", "Together these used 93 vCPU-minutes."]}}